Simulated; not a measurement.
{"formula": "NiTcO2", "space_group": "C2/m", "property": "plasma frequency and Fermi velocity", "method": {"name": "r²SCAN+U (U = 2.4 eV on Ni)", "program": "The DFT code and BoltzTraP2 26.3.1", "known_error": "In our tests on 28 metals, its plasma frequencies missed the measured ones by 13% in the median and were mostly too high, most of all in the magnets Fe and FeSn, at 1.7 and 2.6 times the measured."}, "notes": ["BoltzTraP2 interpolated the bands from 1734 irreducible k-points. The sums over the Fermi surface are at 300 K, without spin–orbit coupling. The plasma frequency is Drude's, unscreened. All electrons are taken to have one mean free path λ, which isn't calculated. Correlations that make electrons heavier are left out.", "These figures depend on the U, and this method can leave a real Mott insulator metallic.", "These are the figures of the magnetic order that is given, and can change much with that order.", "The remaining notes are on the crystal's structure and ground state.", "r²SCAN+U can choose the wrong magnetic order, or give one to a crystal that really has none."], "caution": "The crystal's structure or ground state is in some doubt; see the notes after the results.", "values": {"plasma_frequency_eV": 2.75, "rms_fermi_velocity_1e5_m_per_s": 3.97, "resistivity_times_mean_free_path_1e-16_ohm_m2": 27.9, "lowest_plasma_frequency_eV": 0.7, "highest_plasma_frequency_eV": 3.58, "resistivity_times_mean_free_path_along_best_axis_1e-16_ohm_m2": 18.0, "resistivity_times_mean_free_path_along_worst_axis_1e-16_ohm_m2": 348, "spin_polarisation_of_current_percent": -64}, "structure": {"cell": {"a": 5.429, "b": 11.396, "c": 3.757, "beta": 130.21}, "sites": [["Ni", "4e", 0.25, 0.25, 0], ["Tc", "4i", 0.1742, 0, 0.3893], ["O", "4h", 0, 0.1368, 0.5], ["O", "4h", 0, 0.3833, 0.5]], "relaxed_in": "r²SCAN+U (U = 2.4 eV on Ni)", "starting_structure": "a calculated one from the Alexandria database"}, "ground_state": {"method": "r²SCAN+U", "program": "dft", "energy_above_hull_meV_per_atom": 208, "magnetic_order": "ferromagnetic"}, "notes_on_the_results": {"notes": ["The plasma frequency is 3.58 eV at 5° from a, 3.07 at 5° from the normal to the ab plane and 0.70 along b, with a root mean square of 2.75.", "The resistivity times λ is 18.0 × 10⁻¹⁶ Ω m² at 19° from a, 20.4 at 19° from the normal to the ab plane and 348 along b, with a harmonic mean of 27.9.", "The mean plasma frequency is 1.17 eV for the majority spin and 2.49 eV for the minority spin, which add in squares. In these sums the two spins have 0.07 and 0.14 states per eV and atom, with root-mean-square velocities of 2.96 and 4.38 × 10⁵ m/s. With one relaxation time, the current's spin polarisation is 64%, in favour of the minority spin.", "The remaining notes are on the crystal's structure and ground state.", "The lowest calculated mixture of competing phases rests on the fitted energy of Ni, with which that metal's compounds are usually off by 0.1 eV for each of its atoms, and seldom by over 0.3. Alloys and other metal-rich compounds of Ni are left out in r²SCAN+U, and one of them might lower the mixture.", "The crystal comes out as a metal with its U, which suits insulators: a U favours moments, and an order of charges or orbitals that would open a gap can be missed."]}, "run_times": {"this_property": ["r²SCAN+U single point with band energies, 6 runs (8 atoms, 1,280 k-points, spin-polarised): from 21 s to 38 s (both of those: bands at 320 k-points) on 16 vCPUs, summing to 2.9 min.", "BoltzTraP2, band interpolation and Boltzmann transport, 3 runs (8 atoms): from 4 s (4 bands, 244 irreducible k-points) to 15 s (5 bands, 1,734 irreducible k-points) on 4 vCPUs (Intel Xeon), summing to 24 s.", "Together these used 47 vCPU-minutes."]}}